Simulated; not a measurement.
{"title": "On β-ZrF₄(100) with one added ZrF₄ unit, one Zr atom takes 2 NMe₂ in exchange for the surface's halide", "sort": "ligand exchange", "process": "A model of a step in thermal atomic layer etching. Materials and reagents are varied systematically, so this pair needn't be a known or workable etch.", "surface": "β-ZrF₄(100) with one added ZrF₄ unit. The reacting atom is the added Zr. As prepared it has 6 F as neighbours, of which 2 F are terminal. But the starting surface here is a rebuilt form that a search found, 0.06 eV below the prepared one in r²SCAN+rVV10, in which the Zr atom has 6 F as neighbours.", "notation": "Each energy is that of its equation's right side less the left, so it's negative where energy is released. What isn't in square brackets is a gas. NMe₂ is dimethylamide.", "series": [{"series": "On fluorides and fluorinated surfaces, a metal atom takes 2 NMe₂ in exchange for the surface's halide", "what_changes": "the surface", "here": "β-ZrF₄(100) with one added ZrF₄ unit"}, {"series": "On surfaces of ZrF₄, a metal atom takes 2 NMe₂ in exchange for the surface's halide", "what_changes": "the face or the site", "here": "β-ZrF₄(100) with one added ZrF₄ unit"}, {"series": "On β-ZrF₄(100) with one added ZrF₄ unit, one Zr atom takes 2 of an anionic ligand in exchange for the surface's halide", "what_changes": "the ligand", "here": "NMe₂"}, {"series": "On β-ZrF₄(100) with one added ZrF₄ unit, one Zr atom takes one NMe₂ after another", "what_changes": "their number", "here": 2}], "method": {"slab": "The slab was cut from the crystal, at r²SCAN+rVV10's lattice, as a stoichiometric and nonpolar one whose ending the learned potential PET-MAD chose. Both its sides were relaxed in r²SCAN+rVV10 before its lowest atoms were held. One formula unit was then put on top, in the lowest place that the potential found, as a model of a rough surface. A search with that potential then led to a lower form of its top, which DFT confirmed and relaxed. For this record DFT relaxed all but the 54 held atoms of the slab's 165 (Zr₃₃F₁₃₂), in a periodic cell of 12.59 by 12.59 Å at 75° (1.54 nm²) that is 35 Å high.", "dft": "Plane-wave PAW DFT in our DFT code, with a cutoff of 570 eV (around which the plane waves fade out), the Γ point alone, Gaussian smearing of 0.02 eV and a dipole correction. Each gas is one molecule in a box, at the same cutoff. Structures were converged on r²SCAN+rVV10's own forces, to 0.03 eV/Å unless a doubt says otherwise, by our optimiser, in which a learned potential only chooses the next point. Each energy is then a single point with a search for lower electronic states, magnetic ones included. The values in HSE06-D3(BJ), rev-vdW-DF2, RPBE and ωB97M-V are such single points on r²SCAN+rVV10's structures, and not those methods' own minima or saddles. RPBE has no dispersion term, so can put a state that dispersion binds, as it does a large adsorbed molecule, far too high.", "search": "Each changed surface was searched with the potential PET-MAD-S 1.6, learned from r²SCAN without spin, with D3(BJ) added, in 144 to 528 relaxations from random starts, short hot dynamics, ligands placed anew and hops of anions. Only forms in which every ligand is whole and bonded to the reacting atom, and no other metal atom has moved by over 1.6 Å, were counted. Those counts include a deeper search, from new starts and with more moves of anions, for the surface with 2 NMe₂ on its Zr atom and 2 F fewer and the surface without its Zr atom and 4 F. The vacancy was also searched without the limit on moves, which gained 0.1 eV at most. More starts were then made from these states' forms and their relatives' (with other ligands, or more or fewer, on this slab or a like one), and most were first relaxed and ranked with a second learned potential. Such a start led DFT to the given form of [the starting surface], [the surface with 1 NMe₂ on its Zr atom and 1 F fewer] and [the surface with 2 NMe₂ on its Zr atom and 2 F fewer]. This record's counts and times leave out that ranking, and the starts that weren't kept. Molecules' shapes and spins were searched with the learned potential OrbMol-v2. DFT relaxed the lowest one or few of each, and its own lowest is given. A lower form may exist.", "crystal": "The bulk crystal is ZrF₄ in the space group C2/c, relaxed in r²SCAN+rVV10, with a 3×3×4 mesh of k-points."}, "known_errors": ["This sort missed our check against the temperatures at which chlorosilanes and TiCl₄ begin to etch fluoride powders, which tests only an order. Over 17 cases, the energy of an atom's whole removal from one flat face in r²SCAN+rVV10 put 28 of 38 like pairs (74%) in the measured order, where the mark was 75% and chance gives 50%. Those cases rest on seven slabs, and no other ligand or sort of surface was tested.", "A search with twice the effort and another seed led DFT to a form of one of the changed surfaces over 0.1 eV lower in 11 of 46 repeated cases (by up to 1.33 eV). Those repeats were made without any deeper search. On halides, slabs with 1.5 to 2.1 times the atoms changed 12 cases' energies by 0.076 eV on average (2.1% of their mean size), and by at most 0.22. VASP, on the same structures and where it found the same total moments, changed 26 cases' energies by 0.035 eV on average (1.3% of their mean size), and by at most 0.18. A finer k-mesh changed 24 cases' energies by 0.007 eV on average (0.2% of their mean size), and by at most 0.08.", "With two or more ligands on the atom, one search alone can miss a far lower form. ", "Molecules and crystals passed our check of the changes between like cases, against measured or tabulated enthalpies, which include the vibrations that these energies lack. r²SCAN+rVV10's mean errors, with their shares of the enthalpies' mean size, were 0.17 eV (5%) for 19 sublimations of halides, 0.10 eV (9%) for 13 gaseous dimers and adducts, 0.31 eV (33%) for 9 gas reactions that each exchange two to four F for Cl (half of it from InF₃ alone) and 0.33 eV (35%) for 4 reactions that form gaseous acetylacetonates. In the first two groups its values mostly lie above the enthalpies. On r²SCAN+rVV10's structures the four shares were 4, 8, 50 and 52% in HSE06-D3(BJ); 11, 10, 39 and 46% in rev-vdW-DF2; 43, 42, 41 and 53% in RPBE; 4, 5, 35 and 24% in ωB97M-V.", "Energies are electronic ones, extrapolated to no smearing, with no zero-point, thermal or entropy terms and no spin–orbit coupling. They hold for this slab and coverage, and the slab's size wasn't varied for this case.", "These are differences between minima. No barrier was calculated, nor any decomposition of the ligands, and each gas is the one written molecule, though some would condense or form larger ones."], "values": [{"quantity": "energy to take up the last ligand from its acid", "definition": "[the surface with 1 NMe₂ on its Zr atom and 1 F fewer] + HNMe₂ → [the surface with 2 NMe₂ on its Zr atom and 2 F fewer] + HF", "eV": {"r²SCAN+rVV10": 0.69, "HSE06-D3(BJ)": 0.63, "rev-vdW-DF2": 0.66, "RPBE": 1.25, "ωB97M-V": 0.68}, "agreement": "The 4 methods with dispersion agree on the sign, and span 0.06 eV, or 9% of r²SCAN+rVV10's value. RPBE, without dispersion, has the same sign as r²SCAN+rVV10."}, {"quantity": "energy for the atom to leave with its ligands", "definition": "[the surface with 2 NMe₂ on its Zr atom and 2 F fewer] → [the surface without its Zr atom and 4 F] + ZrF₂(NMe₂)₂", "eV": {"r²SCAN+rVV10": 3.18, "HSE06-D3(BJ)": 2.82, "rev-vdW-DF2": 2.44, "RPBE": 0.15, "ωB97M-V": 3.14}, "agreement": "The 4 methods with dispersion agree on the sign, and span 0.74 eV, or 23% of r²SCAN+rVV10's value. RPBE, without dispersion, has the same sign as r²SCAN+rVV10."}, {"quantity": "energy for the atom to leave as its plain halide", "definition": "[the starting surface] → [the surface without its Zr atom and 4 F] + ZrF₄", "eV": {"r²SCAN+rVV10": 2.1, "HSE06-D3(BJ)": 1.54, "rev-vdW-DF2": 1.21, "RPBE": -0.87, "ωB97M-V": 2.12}, "agreement": "The 4 methods with dispersion agree on the sign, and span 0.91 eV, or 43% of r²SCAN+rVV10's value. RPBE, without dispersion, has the opposite sign to r²SCAN+rVV10."}, {"quantity": "energy of the whole removal from this site", "definition": "[the starting surface] + 2 HNMe₂ → [the surface without its Zr atom and 4 F] + ZrF₂(NMe₂)₂ + 2 HF", "eV": {"r²SCAN+rVV10": 4.42, "HSE06-D3(BJ)": 3.72, "rev-vdW-DF2": 3.43, "RPBE": 1.61, "ωB97M-V": 4.46}, "agreement": "The 4 methods with dispersion agree on the sign, and span 1.03 eV, or 23% of r²SCAN+rVV10's value. RPBE, without dispersion, has the same sign as r²SCAN+rVV10."}, {"quantity": "energy of the whole removal from the bulk crystal", "definition": "[one Zr atom's share of the bulk crystal] + 2 HNMe₂ → ZrF₂(NMe₂)₂ + 2 HF", "eV": {"r²SCAN+rVV10": 4.91, "HSE06-D3(BJ)": 4.47, "rev-vdW-DF2": 4.11, "RPBE": 2.86, "ωB97M-V": 4.97}, "agreement": "The 4 methods with dispersion agree on the sign, and span 0.86 eV, or 18% of r²SCAN+rVV10's value. RPBE, without dispersion, has the same sign as r²SCAN+rVV10."}, {"quantity": "energy to take up the last ligand from another reagent", "definition": "[the surface with 1 NMe₂ on its Zr atom and 1 F fewer] + Ga(NMe₂)₃ → [the surface with 2 NMe₂ on its Zr atom and 2 F fewer] + GaF(NMe₂)₂", "eV": {"r²SCAN+rVV10": -0.05, "HSE06-D3(BJ)": -0.05, "rev-vdW-DF2": -0.03, "RPBE": 0.34, "ωB97M-V": -0.02}, "agreement": "The 4 methods with dispersion agree on the sign, and span 0.03 eV. RPBE, without dispersion, has the opposite sign to r²SCAN+rVV10."}, {"quantity": "energy of the whole removal from this site by that reagent", "definition": "[the starting surface] + 2 Ga(NMe₂)₃ → [the surface without its Zr atom and 4 F] + ZrF₂(NMe₂)₂ + 2 GaF(NMe₂)₂", "eV": {"r²SCAN+rVV10": 2.94, "HSE06-D3(BJ)": 2.36, "rev-vdW-DF2": 2.05, "RPBE": -0.21, "ωB97M-V": 3.07}, "agreement": "The 4 methods with dispersion agree on the sign, and span 1.02 eV, or 35% of r²SCAN+rVV10's value. RPBE, without dispersion, has the opposite sign to r²SCAN+rVV10."}], "notes": ["HSE06-D3(BJ), rev-vdW-DF2 and above all RPBE put the prepared surface below the rebuilt one, which shifts their values wherever only one side is rebuilt.", "With 1 NMe₂, the Zr atom has moved 2.2 Å from its place in the rebuilt surface.", "In the search for the surface with 2 NMe₂ on its Zr atom and 2 F fewer, the learned potential met a form 0.17 eV below the given one, in which a ligand broke up or bonded to another atom than a metal's, and which DFT didn't calculate. That form was passed over, so the state may be metastable.", "With 2 NMe₂, the Zr atom has moved 2.1 Å from its place in the rebuilt surface."], "states": {"about": "All of these are r²SCAN+rVV10's, unless a key names another method. An atom's number is its place in the cell, and a bonded neighbour is any atom within about 1.3 times the sum of the covalent radii. A slab's gap and edges are those of the whole thin slab at its k-points, surface states and underside included, so they aren't the material's own. Where a molecule has no bound empty level, its LUMO is a state of its box. The dipole is the whole cell's, and is positive where its positive end is on top. Numbers differ from state to state. Positions are those of the reacting atom, its ligands and their bonded neighbours, or of the atoms around a vacancy, with the vacuum along +z.", "each": [{"state": "the starting surface", "formula": "Zr₃₃F₁₃₂", "other_starts_relaxed_by_dft_lie_higher_by_eV": [0.06], "bonded_neighbours_Å": {"Zr161": "F164 1.88, F146 2.00, F165 2.04, F162 2.07, F141 2.07, F163 2.08"}, "bonds_that_tie_it_to_the_surface_Å": {"Zr161": [2.0, 2.04, 2.07, 2.07, 2.08]}, "bader_charges_e": {"Zr161": 2.88}, "gap_eV": {"r²SCAN+rVV10": 5.35, "HSE06-D3(BJ)": 6.89}, "band_edges_from_the_vacuum_eV": {"r²SCAN+rVV10": {"highest_filled": -10.2, "lowest_empty": -4.84}, "HSE06-D3(BJ)": {"highest_filled": -11.37, "lowest_empty": -4.48}}, "dipole_e_Å": 0.36, "positions_Å": "F141 9.02 8.54 17.37; F146 10.94 7.50 18.76; Zr161 9.47 8.69 19.39; F162 7.69 9.72 19.18; F163 10.50 10.39 18.79; F164 9.75 8.88 21.24; F165 8.31 7.00 19.41"}, {"state": "the surface with 1 NMe₂ on its Zr atom and 1 F fewer", "formula": "Zr₃₃C₂H₆NF₁₃₁", "other_starts_relaxed_by_dft_lie_higher_by_eV": [0.26, 0.27, 0.38, 0.88], "bonded_neighbours_Å": {"Zr161": "F162 1.89, F142 1.90, F164 2.13, F146 2.16, F141 2.22, F128 2.47, N165 2.25"}, "bonds_that_tie_it_to_the_surface_Å": {"Zr161": [2.13, 2.16, 2.22, 2.47]}, "ligands'_bonds_to_metal_atoms_Å": ["NMe₂: N165–Zr21 2.19, N165–Zr161 2.25"], "rise_from_its_starting_place_Å": 0.91, "bader_charges_e": {"Zr161": 2.75, "N165": -1.27, "sum over the ligands": -0.43}, "gap_eV": {"r²SCAN+rVV10": 2.97, "HSE06-D3(BJ)": 4.06}, "dipole_e_Å": 0.29}, {"state": "the surface with 2 NMe₂ on its Zr atom and 2 F fewer", "formula": "Zr₃₃C₄H₁₂N₂F₁₃₀", "other_starts_relaxed_by_dft_lie_higher_by_eV": [0.6, 0.68, 1.03, 1.03, 1.05, 1.09], "bonded_neighbours_Å": {"Zr160": "F161 1.90, F142 1.93, F163 2.20, F141 2.22, F128 2.43, N173 2.22, N164 2.29"}, "bonds_that_tie_it_to_the_surface_Å": {"Zr160": [2.2, 2.22, 2.43]}, "ligands'_bonds_to_metal_atoms_Å": ["NMe₂: N164–Zr21 2.18, N164–Zr160 2.29", "NMe₂: N173–Zr30 2.25, N173–Zr160 2.22"], "rise_from_its_starting_place_Å": 0.9, "bader_charges_e": {"Zr160": 2.68, "N164": -1.26, "N173": -1.25, "sum over the ligands": -0.91}, "gap_eV": {"r²SCAN+rVV10": 2.61, "HSE06-D3(BJ)": 3.68}, "band_edges_from_the_vacuum_eV": {"r²SCAN+rVV10": {"highest_filled": -7.18, "lowest_empty": -4.57}, "HSE06-D3(BJ)": {"highest_filled": -7.9, "lowest_empty": -4.22}}, "dipole_e_Å": 0.58, "positions_Å": "Zr21 6.06 9.75 17.89; Zr30 7.28 5.65 18.05; F128 6.31 7.67 18.36; F141 7.97 9.66 18.68; F142 7.05 8.10 22.11; Zr160 7.69 8.16 20.29; F161 9.42 8.72 20.85; F163 8.74 7.06 18.71; N164 5.90 9.55 20.05; C165 6.19 10.82 20.75; C166 4.60 9.01 20.49; H167 7.15 11.22 20.44; H168 6.22 10.64 21.83; H169 5.42 11.57 20.55; H170 4.68 8.63 21.52; H171 4.29 8.18 19.85; H172 3.83 9.78 20.46; N173 7.14 6.01 20.27; C174 5.84 5.66 20.84; C175 8.20 5.32 21.04; H176 5.79 5.98 21.89; H177 5.67 4.58 20.78; H178 5.03 6.15 20.30; H179 8.10 5.56 22.10; H180 9.19 5.61 20.69; H181 8.10 4.23 20.93"}, {"state": "HNMe₂", "formula": "C₂H₇N", "bonded_neighbours_Å": {"H1": "N2 1.01"}, "bader_charges_e": {"H1": 0.34, "N2": -1.03}}, {"state": "HF", "formula": "HF", "bonded_neighbours_Å": {"H1": "F2 0.92"}, "bader_charges_e": {"H1": 0.72, "F2": -0.72}}, {"state": "the surface without its Zr atom and 4 F", "formula": "Zr₃₂F₁₂₈", "other_starts_relaxed_by_dft_lie_higher_by_eV": [0.28], "bonded_neighbours_Å": {"F141": "Zr21 1.88", "F160": "Zr23 1.87", "Zr21": "F141 1.88, F142 1.91, F114 2.12, F111 2.14, F127 2.17, F110 2.21, F128 2.25", "Zr30": "F147 1.87, F128 2.02, F117 2.04, F134 2.04, F139 2.05, F109 2.12", "Zr26": "F148 1.87, F118 2.07, F122 2.08, F120 2.08, F125 2.10, F126 2.15, F121 2.20", "Zr22": "8 F at 2.07 to 2.14"}, "gap_eV": {"r²SCAN+rVV10": 5.56, "HSE06-D3(BJ)": 7.06}, "dipole_e_Å": 0.02, "positions_Å": "Zr21 5.99 9.62 17.95; Zr22 8.85 8.41 15.14; Zr26 12.36 7.21 17.04; Zr30 7.30 5.73 17.91; F141 6.92 10.15 19.50; F160 11.33 11.30 18.92"}, {"state": "ZrF₂(NMe₂)₂", "formula": "ZrC₄H₁₂N₂F₂", "bonded_neighbours_Å": {"Zr1": "F3 1.93, F2 1.94, N4 2.02, N13 2.03"}, "bader_charges_e": {"Zr1": 2.52, "F2": -0.73, "F3": -0.73, "N4": -1.26, "N13": -1.26}, "homo_lumo_gap_eV": {"r²SCAN+rVV10": 4.43, "HSE06-D3(BJ)": 5.39}, "positions_Å": "Zr1 8.00 9.52 9.78; F2 7.43 11.21 9.02; F3 6.63 8.69 10.85; N4 9.73 9.74 10.80; C5 10.70 10.65 10.21; C6 10.18 9.15 12.04; H7 11.64 10.14 9.98; H8 10.93 11.49 10.89; H9 10.32 11.08 9.28; H10 11.10 8.57 11.90; H11 9.42 8.47 12.44; H12 10.38 9.91 12.80; N13 8.43 8.30 8.22; C14 9.63 7.66 7.73; C15 7.27 8.03 7.40; H16 10.47 7.88 8.38; H17 9.88 7.99 6.72; H18 9.51 6.56 7.70; H19 6.38 8.54 7.80; H20 7.03 6.96 7.35; H21 7.40 8.40 6.37"}, {"state": "ZrF₄", "formula": "ZrF₄", "bonded_neighbours_Å": {"Zr1": "F5 1.90, F3 1.90, F2 1.90, F4 1.90"}, "bader_charges_e": {"Zr1": 2.75, "F5": -0.69}}, {"state": "Ga(NMe₂)₃", "formula": "GaC₆H₁₈N₃", "bonded_neighbours_Å": {"Ga1": "N11 1.81, N20 1.81, N2 1.81"}, "bader_charges_e": {"Ga1": 1.65, "N20": -1.27}}, {"state": "GaF(NMe₂)₂", "formula": "GaC₄H₁₂N₂F", "bonded_neighbours_Å": {"Ga1": "F2 1.76, N3 1.79, N12 1.79"}, "bader_charges_e": {"Ga1": 1.75, "F2": -0.75, "N12": -1.28}}]}, "run_times": ["r²SCAN+rVV10 relaxation in our DFT code, with the learned potential PET-MAD choosing the steps, 18 runs (160 to 181 atoms): 61 to 751 s each on 16 vCPUs (AMD EPYC, AMD EPYC 9755, Intel Xeon).", "r²SCAN+rVV10 single point in our DFT code, with a search for lower electronic states, 18 runs (160 to 181 atoms): 142 to 1,243 s each on 16 vCPUs (AMD EPYC, AMD EPYC 9755, Intel Xeon, Intel Xeon 6975P-C, Intel Xeon Platinum 8488C).", "search for low forms with the learned potential PET-MAD and D3(BJ), 7 runs (160 to 181 atoms): 2,609 to 5,800 s each on 16 vCPUs (AMD EPYC, Intel Xeon).", "search for low forms with the learned potential PET-MAD and D3(BJ) (165 atoms): 3,458 s on 32 vCPUs (AMD EPYC).", "rev-vdW-DF2 single point in our DFT code, with a search for lower electronic states, 5 runs (160 to 181 atoms): 96 to 214 s each on 16 vCPUs (AMD EPYC, AMD EPYC 9755).", "RPBE single point in our DFT code, with a search for lower electronic states, 5 runs (160 to 181 atoms): 77 to 152 s each on 16 vCPUs (AMD EPYC, AMD EPYC 9755).", "HSE06-D3(BJ) single point in our DFT code, with a search for lower electronic states, 3 runs (165 to 181 atoms): 23 to 26 s each on one H100.", "ωB97M-V single point in our DFT code, with a search for lower electronic states, 3 runs (165 to 181 atoms): 79 to 86 s each on one H100.", "search for a molecule's low forms with the learned potential OrbMol-v2, 6 runs (2 to 28 atoms): 13 to 105 s each on 8 vCPUs (AMD EPYC, Intel Xeon).", "r²SCAN+rVV10 relaxation of a molecule in our DFT code, with the learned potential OrbMol-v2 choosing the steps, 6 runs (2 to 28 atoms): 12 to 55 s each on 16 vCPUs (AMD EPYC).", "r²SCAN+rVV10 single point of a molecule in our DFT code, with a search for lower electronic states, 3 runs (2 to 10 atoms): 32 to 44 s each on 8 vCPUs (AMD EPYC).", "rev-vdW-DF2 single point of a molecule in our DFT code, with a search for lower electronic states, 3 runs (2 to 10 atoms): 18 to 26 s each on 8 vCPUs (AMD EPYC).", "RPBE single point of a molecule in our DFT code, with a search for lower electronic states, 3 runs (2 to 10 atoms): 9 to 13 s each on 8 vCPUs (AMD EPYC).", "HSE06-D3(BJ) single point of a molecule in our DFT code, with a search for lower electronic states, 2 runs (2 to 10 atoms): 19 to 29 s each on 8 vCPUs (AMD EPYC).", "ωB97M-V single point of a molecule in our DFT code, with a search for lower electronic states, 2 runs (2 to 10 atoms): 66 to 83 s each on 8 vCPUs (AMD EPYC).", "HSE06-D3(BJ) single point in our DFT code, with a search for lower electronic states, 2 runs (160 atoms): 21 to 22 s each on one H200.", "ωB97M-V single point in our DFT code, with a search for lower electronic states, 2 runs (160 atoms): 59 to 61 s each on one H200.", "r²SCAN+rVV10 single point of a molecule in our DFT code, with a search for lower electronic states, 3 runs (20 to 28 atoms): 36 to 76 s each on 16 vCPUs (AMD EPYC).", "rev-vdW-DF2 single point of a molecule in our DFT code, with a search for lower electronic states, 3 runs (20 to 28 atoms): 24 to 47 s each on 16 vCPUs (AMD EPYC, Intel Xeon).", "RPBE single point of a molecule in our DFT code, with a search for lower electronic states, 3 runs (20 to 28 atoms): 15 to 26 s each on 16 vCPUs (AMD EPYC).", "HSE06-D3(BJ) single point of a molecule in our DFT code, with a search for lower electronic states (21 atoms): 93 s on 16 vCPUs (Intel Xeon).", "ωB97M-V single point of a molecule in our DFT code, with a search for lower electronic states (21 atoms): 150 s on 16 vCPUs (AMD EPYC).", "HSE06-D3(BJ) single point of a molecule in our DFT code, with a search for lower electronic states, 3 runs (5 to 28 atoms): 12 to 15 s each on one H200.", "ωB97M-V single point of a molecule in our DFT code, with a search for lower electronic states, 3 runs (5 to 28 atoms): 14 to 29 s each on one H200.", "r²SCAN+rVV10 single point of the bulk crystal in our DFT code, with a search for lower electronic states (30 atoms): 18 s on 16 vCPUs (AMD EPYC).", "rev-vdW-DF2 single point of the bulk crystal in our DFT code, with a search for lower electronic states (30 atoms): 11 s on 16 vCPUs (AMD EPYC).", "RPBE single point of the bulk crystal in our DFT code, with a search for lower electronic states (30 atoms): 10 s on 16 vCPUs (AMD EPYC).", "HSE06-D3(BJ) single point of the bulk crystal in our DFT code, with a search for lower electronic states (30 atoms): 23 s on one H200.", "ωB97M-V single point of the bulk crystal in our DFT code, with a search for lower electronic states (30 atoms): 36 s on one H200."]}